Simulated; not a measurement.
{"material": "amorphous SiO₂/largely crystalline HfO₂ with an oxide layer of 75% Tc and 25% Ge", "family": "dipole layers between amorphous silica and largely crystalline hafnia", "design": {"dopant": "Ge", "codopant": "Tc", "share": 75}, "added_cations_1e14_per_cm2": {"Ge": 1.81, "Tc": 5.44}, "method": "Learned potentials made this structure. NEP89 quenched the two films, and PET-MAD relaxed them, and then, with every mass set to 25 u, melted the middle of the stack at 5000 K, held it at 3200 K for 4.5 ps, cooled it to 1400 K in 9 ps and then to 100 K, and relaxed it. r²SCAN at 500 eV (PAW, Γ point, dipole correction) then relaxed it for up to 12 steps, towards 0.12 eV/Å. Atoms tagged 0 stayed where the potentials put them, and those tagged 2 moved as one body. The undoped stacks' and crystalline oxides' values were calculated beforehand in the DFT code, with the same PAW files. A threshold shift is the vacuum step of a blank, which is the same stack with a layer of HfO₂, less this stack's. In trials with Tc alone, no chain of bonds joined the silica to the hafnia in 8 of 11 cells. The shift of such a cell is that of two separate faces with the oxide between them, and not of a bonded gate stack.", "check_against_measurements": "This method missed its check: for six elements, differences between mean shifts were 0.32 V off, where 0.25 was allowed and predicting no change gives 0.44. That supports a large change's direction, and not its size. The other quantities are unchecked. No measured shift was compared for Ge. No measured shift was compared for Tc.", "limits": "There is no silicon channel, gate metal or fixed charge, and the layer was put at the interface by hand. The potentials have no explicit long-range electrostatics. PET-MAD's energies favour large dipoles more than r²SCAN's do, so it probably exaggerates differences between layers. The slab's free faces can set its gap. The melt's height is fixed by an assumed volume for each oxide, which the added thickness mostly repeats.", "note": "This is one small glass. Its step scatters from glass to glass by 0.6 to 1.2 V, depending on the layer, so only the mean of many is a prediction. A state's shares are as the DFT code divides it among the atoms, and another division would give other shares.", "zero_of_the_shifts": "The blank only adds HfO₂ to HfO₂, which should shift nothing, yet its vacuum step lies 0.26 ± 0.05 V from that of the stack with no layer, for an unknown cause. So the zero of these shifts is unsure by about that much, and those from the blank were mostly more negative than the measured ones.", "left_out_of_the_mean_because": "the gap was under 0.2 eV", "r2SCAN": {"vacuum_step_hafnia_less_silica_eV": 0.234, "slab_gap_eV": 0.115, "highest_filled_state_shares": {"O": 0.96, "Si": 0.0, "Hf": 0.04, "Tc": 0.0, "Ge": 0.0}, "lowest_empty_state_shares": {"O": 0.96, "Si": 0.0, "Hf": 0.04, "Tc": 0.0, "Ge": 0.0}, "threshold_shift_V": -1.184, "largest_force_left_eV_per_angstrom": 0.319, "dopants": {"Ge": {"effective_coordination_number": 3.32, "oxygen_bond_angstrom": 1.829, "share_of_its_oxygens_on_Si": 0.71, "share_of_its_oxygens_on_Hf": 0.0}, "Tc": {"effective_coordination_number": 3.85, "oxygen_bond_angstrom": 1.713, "share_of_its_oxygens_on_Si": 0.12, "share_of_its_oxygens_on_Hf": 0.25}}, "Si_O_Si_bridges": 44, "oxygens_on_one_Si": 8, "O_O_bonds": 0}, "structure_from_the_learned_potentials": {"cell_angstrom": [10.5, 10.5, 32.0], "elements": "O O O O Si O O Si O O O Si O O Si O O Si O O O O O O O O O O Si O Si O Si O O Si O Si O O O O Si O Si O O Si O O Si Si Si O O Si O O O O O Si Si O Si Si O Si Si Si O O O O O O O O O O Hf Hf Hf Hf Hf O Hf O O Hf Hf O O O O O O O O Hf O O O Hf Hf O Hf O O Hf Hf O Hf O O Hf O O O O O O Hf O O Hf Hf Hf O O Hf Hf Hf O Hf O O O O O O O O O O Tc O O Ge O O O O O Tc O O Tc O Tc Tc O O O O O Tc O O O O O Ge O O O O", "tags": "010000101011000010001100101101100111011101101010101010001111111000110110212121212221211122121222221122121221111222212111122112112111222211111221111111111111111111111111111111111", "positions_angstrom": [[1.927, 1.31, 7.825], [6.668, 9.379, 12.138], [3.949, 4.829, 6.054], [0.362, 1.265, 5.704], [1.901, 1.433, 6.192], [4.692, 8.739, 5.569], [8.253, 7.45, 13.199], [2.369, 4.428, 6.184], [6.246, 5.598, 13.028], [0.579, 6.617, 7.627], [0.62, 6.526, 12.275], [5.379, 4.99, 11.845], [9.398, 4.539, 7.405], [5.057, 4.369, 8.254], [8.849, 8.543, 6.249], [2.846, 0.21, 5.677], [0.288, 2.681, 12.187], [0.757, 1.27, 8.941], [10.086, 7.746, 5.528], [2.122, 8.178, 6.048], [9.402, 9.497, 12.128], [8.991, 4.716, 12.387], [7.41, 8.107, 5.616], [7.438, 3.297, 8.63], [5.18, 2.446, 10.011], [5.612, 6.641, 6.863], [4.721, 7.768, 9.475], [2.301, 7.102, 10.389], [5.364, 5.053, 6.823], [1.951, 4.564, 11.254], [4.4, 2.24, 11.434], [6.166, 9.104, 7.688], [8.04, 3.655, 7.153], [2.79, 2.109, 11.286], [0.145, 5.433, 9.74], [8.844, 8.39, 9.382], [9.86, 1.13, 8.137], [9.901, 3.601, 13.185], [4.906, 0.881, 12.171], [0.805, 2.718, 9.67], [2.357, 2.89, 5.63], [8.729, 9.997, 9.744], [8.038, 8.53, 12.006], [6.804, 4.389, 6.342], [1.466, 3.024, 11.11], [1.598, 4.3, 7.639], [4.083, 8.791, 11.73], [5.981, 8.136, 6.38], [6.346, 2.734, 14.818], [1.528, 5.65, 5.429], [5.258, 9.923, 11.553], [9.491, 1.085, 6.549], [6.025, 3.667, 9.351], [8.904, 10.156, 6.098], [3.611, 9.394, 7.875], [0.962, 7.053, 6.11], [4.711, 3.579, 12.303], [10.375, 8.273, 10.014], [7.91, 7.708, 10.546], [0.794, 0.241, 10.223], [6.316, 4.716, 10.55], [7.808, 3.385, 15.061], [3.838, 7.46, 10.791], [8.875, 8.168, 7.823], [4.966, 9.235, 8.766], [0.256, 5.11, 8.143], [4.289, 6.12, 11.543], [1.226, 5.973, 10.84], [3.306, 9.262, 6.276], [10.091, 9.766, 10.666], [5.339, 10.244, 9.942], [8.444, 2.309, 6.329], [2.643, 6.497, 26.509], [6.142, 7.894, 22.681], [2.638, 1.248, 26.512], [2.653, 7.91, 22.617], [6.14, 8.937, 26.568], [9.671, 2.636, 22.741], [4.388, 1.287, 24.558], [9.463, 4.068, 19.038], [9.641, 5.126, 25.038], [4.391, 2.54, 26.142], [0.892, 7.789, 26.139], [9.676, 4.105, 21.32], [7.889, 7.79, 26.139], [9.642, 0.112, 22.9], [0.899, 6.814, 22.4], [8.178, 3.144, 16.631], [7.89, 1.29, 24.557], [0.891, 2.539, 26.14], [0.917, 1.519, 22.407], [2.641, 8.938, 26.571], [6.063, 10.384, 14.725], [0.892, 4.011, 24.751], [0.887, 1.288, 24.556], [2.641, 3.688, 26.569], [9.639, 6.494, 26.51], [7.888, 6.539, 24.555], [6.118, 2.642, 22.715], [2.647, 9.37, 21.126], [6.139, 6.496, 26.51], [9.641, 3.685, 26.563], [2.648, 5.381, 22.9], [2.643, 10.376, 25.043], [9.677, 9.362, 21.226], [6.14, 1.247, 26.512], [6.14, 5.126, 25.039], [7.905, 2.989, 21.015], [9.626, 5.371, 22.92], [7.893, 6.802, 22.393], [4.38, 1.521, 22.393], [7.89, 9.262, 24.752], [6.141, 10.376, 25.042], [9.641, 8.934, 26.563], [6.141, 3.688, 26.566], [7.897, 1.537, 22.441], [4.388, 6.537, 24.553], [8.069, 1.628, 18.674], [6.152, 5.364, 22.908], [0.877, 5.408, 20.987], [7.901, 8.233, 20.93], [4.39, 4.01, 24.752], [4.39, 7.788, 26.14], [2.145, 8.266, 13.807], [9.418, 9.634, 19.049], [7.891, 2.54, 26.14], [6.125, 9.368, 21.2], [6.126, 4.107, 21.289], [4.391, 9.26, 24.753], [4.416, 5.408, 20.964], [2.642, 4.138, 21.251], [4.401, 6.81, 22.388], [9.642, 10.376, 25.04], [0.894, 9.262, 24.753], [2.641, 5.125, 25.039], [7.89, 4.012, 24.751], [6.146, 0.112, 22.886], [2.654, 2.656, 22.682], [4.431, 8.197, 20.864], [9.65, 7.888, 22.696], [0.893, 2.954, 20.914], [9.641, 1.244, 26.512], [0.89, 6.537, 24.555], [1.637, 3.557, 16.412], [5.666, 1.163, 17.13], [2.72, 8.882, 17.278], [3.774, 1.383, 15.117], [2.576, 5.68, 14.483], [2.13, 3.718, 14.576], [6.532, 3.97, 18.948], [0.429, 4.36, 14.166], [8.051, 10.203, 16.793], [4.393, 0.168, 20.935], [4.338, 3.606, 16.964], [1.345, 6.814, 13.96], [0.136, 7.03, 15.079], [2.648, 0.12, 22.88], [8.02, 4.161, 18.142], [6.513, 9.661, 19.015], [7.985, 10.435, 18.459], [2.845, 3.3, 17.707], [2.796, 1.72, 18.238], [7.909, 0.216, 20.952], [8.865, 2.679, 14.052], [7.891, 5.428, 20.928], [0.902, 0.166, 20.952], [5.419, 1.232, 15.473], [2.541, 7.206, 17.021], [7.942, 4.999, 14.908], [7.975, 5.723, 17.573], [4.398, 2.954, 20.878], [1.474, 9.674, 16.452], [7.931, 5.757, 13.331], [4.207, 9.371, 16.604], [2.602, 4.372, 19.025], [2.654, 9.274, 18.989], [0.868, 8.194, 20.879]]}, "structure_after_r2SCAN": {"cell_angstrom": [10.5, 10.5, 32.0], "elements": "O O O O Si O O Si O O O Si O O Si O O Si O O O O O O O O O O Si O Si O Si O O Si O Si O O O O Si O Si O O Si O O Si Si Si O O Si O O O O O Si Si O Si Si O Si Si Si O O O O O O O O O O Hf Hf Hf Hf Hf O Hf O O Hf Hf O O O O O O O O Hf O O O Hf Hf O Hf O O Hf Hf O Hf O O Hf O O O O O O Hf O O Hf Hf Hf O O Hf Hf Hf O Hf O O O O O O O O O O Tc O O Ge O O O O O Tc O O Tc O Tc Tc O O O O O Tc O O O O O Ge O O O O", "tags": "010000101011000010001100101101100111011101101010101010001111111000110110212121212221211122121222221122121221111222212111122112112111222211111221111111111111111111111111111111111", "positions_angstrom": [[1.927, 1.31, 7.825], [6.689, 9.384, 12.127], [3.949, 4.829, 6.054], [0.362, 1.265, 5.704], [1.901, 1.433, 6.192], [4.692, 8.739, 5.569], [8.186, 7.424, 13.198], [2.369, 4.428, 6.184], [6.468, 5.274, 13.14], [0.579, 6.617, 7.627], [0.674, 6.629, 12.202], [5.518, 4.945, 11.912], [9.398, 4.539, 7.405], [5.057, 4.369, 8.254], [8.849, 8.543, 6.249], [2.846, 0.21, 5.677], [0.491, 2.75, 12.414], [0.757, 1.27, 8.941], [10.086, 7.746, 5.528], [2.122, 8.178, 6.048], [9.42, 9.441, 12.114], [9.312, 4.764, 12.736], [7.41, 8.107, 5.616], [7.438, 3.297, 8.63], [5.208, 2.443, 10.008], [5.612, 6.641, 6.863], [4.79, 7.765, 9.484], [2.446, 7.023, 10.389], [5.364, 5.053, 6.823], [2.004, 4.562, 11.249], [4.436, 2.234, 11.435], [6.166, 9.104, 7.688], [8.04, 3.655, 7.153], [2.837, 2.093, 11.257], [0.19, 5.435, 9.74], [8.855, 8.386, 9.382], [9.86, 1.13, 8.137], [10.335, 3.741, 13.53], [4.941, 0.882, 12.179], [0.782, 2.679, 9.764], [2.357, 2.89, 5.63], [8.748, 9.989, 9.746], [8.036, 8.499, 12.006], [6.804, 4.389, 6.342], [1.513, 3.015, 11.181], [1.598, 4.3, 7.639], [4.111, 8.788, 11.742], [5.981, 8.136, 6.38], [6.878, 2.828, 15.272], [1.528, 5.65, 5.429], [5.277, 9.929, 11.557], [9.491, 1.085, 6.549], [6.034, 3.673, 9.357], [8.904, 10.156, 6.098], [3.611, 9.394, 7.875], [0.962, 7.053, 6.11], [4.733, 3.575, 12.292], [10.398, 8.263, 9.983], [7.921, 7.693, 10.532], [0.811, 0.212, 10.203], [6.371, 4.706, 10.552], [8.271, 3.6, 15.52], [3.96, 7.429, 10.829], [8.875, 8.168, 7.823], [4.966, 9.235, 8.766], [0.256, 5.11, 8.143], [4.523, 6.184, 11.668], [1.298, 5.964, 10.824], [3.306, 9.262, 6.276], [10.11, 9.745, 10.662], [5.325, 10.248, 9.94], [8.444, 2.309, 6.329], [3.346, 6.856, 27.108], [6.836, 8.275, 23.271], [3.342, 1.607, 27.11], [3.347, 8.286, 23.206], [6.844, 9.296, 27.166], [10.369, 3.028, 23.314], [5.091, 1.646, 25.156], [10.058, 4.398, 19.546], [10.345, 5.485, 25.636], [5.094, 2.9, 26.74], [1.595, 8.148, 26.738], [10.354, 4.465, 21.863], [8.593, 8.149, 26.738], [10.352, 0.498, 23.478], [1.596, 7.169, 23.016], [8.69, 3.513, 17.097], [8.593, 1.649, 25.155], [1.594, 2.898, 26.739], [1.61, 1.888, 23.022], [3.345, 9.297, 27.17], [6.255, 10.6, 15.106], [1.596, 4.37, 25.35], [1.59, 1.648, 25.154], [3.345, 4.048, 27.168], [10.343, 6.853, 27.108], [8.592, 6.899, 25.153], [6.814, 3.029, 23.302], [3.344, 9.734, 21.691], [6.842, 6.856, 27.108], [10.344, 4.044, 27.161], [3.346, 5.754, 23.46], [3.347, 10.735, 25.641], [10.356, 9.73, 21.797], [6.844, 1.607, 27.11], [6.844, 5.485, 25.637], [8.596, 3.316, 21.578], [10.335, 5.744, 23.487], [8.592, 7.16, 23.022], [5.076, 1.889, 23.018], [8.594, 9.622, 25.35], [6.844, 10.736, 25.64], [10.345, 9.293, 27.161], [6.845, 4.047, 27.165], [8.594, 1.902, 23.061], [5.092, 6.897, 25.151], [8.672, 1.938, 19.158], [6.846, 5.742, 23.48], [1.567, 5.766, 21.553], [8.596, 8.552, 21.506], [5.094, 4.37, 25.351], [5.094, 8.147, 26.738], [1.508, 8.959, 13.546], [10.07, 9.989, 19.638], [8.595, 2.9, 26.739], [6.836, 9.734, 21.781], [6.833, 4.466, 21.85], [5.094, 9.62, 25.351], [5.112, 5.764, 21.534], [3.335, 4.503, 21.792], [5.094, 7.166, 23.008], [10.346, 10.735, 25.638], [1.598, 9.621, 25.352], [3.345, 5.485, 25.638], [8.594, 4.372, 25.349], [6.835, 0.498, 23.472], [3.345, 3.046, 23.25], [5.121, 8.546, 21.443], [10.349, 8.273, 23.283], [1.584, 3.3, 21.464], [10.345, 1.603, 27.111], [1.593, 6.896, 25.154], [2.352, 4.516, 16.753], [6.12, 1.496, 17.577], [2.987, 9.649, 17.836], [4.207, 2.032, 15.507], [2.636, 6.641, 14.477], [2.744, 4.55, 14.881], [7.205, 4.378, 19.545], [0.983, 4.57, 14.3], [8.657, 10.426, 17.332], [5.099, 0.525, 21.529], [5.038, 4.231, 17.487], [1.182, 7.347, 13.83], [-0.069, 7.254, 14.93], [3.346, 0.504, 23.45], [8.63, 4.527, 18.619], [7.171, 10.014, 19.62], [8.633, 10.744, 18.978], [3.476, 3.961, 18.059], [3.266, 2.328, 18.338], [8.6, 0.548, 21.577], [9.423, 2.924, 14.599], [8.595, 5.773, 21.535], [1.589, 0.523, 21.536], [5.76, 1.474, 15.934], [2.711, 8.025, 17.446], [8.174, 5.196, 15.192], [8.614, 6.08, 18.034], [5.095, 3.304, 21.448], [1.618, 10.54, 17.416], [8.081, 5.73, 13.533], [4.318, 10.21, 16.902], [3.244, 4.793, 19.552], [3.328, 9.794, 19.565], [1.568, 8.544, 21.452]]}, "run_times": ["melt and quench of 2 cells with the learned potential PET-MAD, 64 runs (177 atoms): 2,318 to 9,558 s each on 4 vCPUs (AMD EPYC, Intel Xeon).", "r²SCAN relaxation, 124 runs (177 atoms): 171 to 2,116 s each on 16 vCPUs (AMD EPYC, Intel Xeon).", "HSE06 single point, 3 runs (177 atoms): 938 to 993 s each on 16 vCPUs (AMD EPYC)."]}